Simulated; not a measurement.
{"formula": "NaCaFe2Si4O12", "space_group": "P1", "property": "electric field gradients and quadrupole couplings", "method": {"name": "r²SCAN+U (U = 2.5 eV on Fe)", "program": "dft", "known_error": "In our tests on 74 crystals, none a known magnet or with a U, 83 quadrupole couplings lay typically 10% from the measured ones, but small ones can be far off, and in four salts with nearly degenerate d orbitals Fe's Mössbauer splittings were mostly 1.6 to 3 times too large."}, "notes": ["The gradients are for atoms at rest. Vzz is the tensor's principal value of largest size. A coupling is the size of eQVzz/h, for the isotope's tabulated quadrupole moment Q (Stone, IAEA, INDC(NDS)-0833, 2021). A site's number counts its element's sites in the structure's order.", "The gradients are those of the magnetic state, whose order, uneven filling of the orbitals or slight distortion can give a site a gradient or an asymmetry that the structure's symmetry forbids. Where it makes a site's atoms differ, the largest is given. An NQR line leaves out the hyperfine field of that order, which would split it.", "The remaining notes are on the crystal's structure and ground state.", "In our tests on oxides, the gap in r²SCAN with a U missed measured ones by 0.5 eV on average, and was about as often too wide as too narrow.", "r²SCAN+U can choose the wrong magnetic order, or give one to a crystal that really has none.", "With a U, an order of the d orbitals can distort a crystal far more than it really does."], "caution": "The crystal's structure or ground state is in some doubt; see the notes after the results.", "values": {"sites": {"Na": {"Vzz_1e21_V_per_m2": 1.12, "asymmetry": 0.46, "Vzz_axis": "at 88° to its shortest bond (to O)", "isotope": "23Na", "quadrupole_coupling_size_MHz": 2.82, "highest_NQR_line_MHz": 1.46}, "Ca": {"Vzz_1e21_V_per_m2": 4.54, "asymmetry": 0.58, "isotope": "43Ca", "quadrupole_coupling_size_MHz": 4.48, "highest_NQR_line_MHz": 0.926}, "Fe1": {"Vzz_1e21_V_per_m2": 17.7, "asymmetry": 0.13}, "Fe2": {"Vzz_1e21_V_per_m2": -2.69, "asymmetry": 0.73}, "Si1": {"Vzz_1e21_V_per_m2": -4.27, "asymmetry": 0.39}, "Si2": {"Vzz_1e21_V_per_m2": -3.76, "asymmetry": 0.32}, "Si3": {"Vzz_1e21_V_per_m2": -3.31, "asymmetry": 0.34}, "Si4": {"Vzz_1e21_V_per_m2": -3.93, "asymmetry": 0.36}, "O1": {"Vzz_1e21_V_per_m2": 5.68, "asymmetry": 0.09, "isotope": "17O", "quadrupole_coupling_size_MHz": 3.52, "highest_NQR_line_MHz": 1.05}, "O2": {"Vzz_1e21_V_per_m2": 5.39, "asymmetry": 0.56, "isotope": "17O", "quadrupole_coupling_size_MHz": 3.34, "highest_NQR_line_MHz": 0.949}, "O3": {"Vzz_1e21_V_per_m2": 8.13, "asymmetry": 0.31, "isotope": "17O", "quadrupole_coupling_size_MHz": 5.04, "highest_NQR_line_MHz": 1.48}, "O4": {"Vzz_1e21_V_per_m2": 8.53, "asymmetry": 0.15, "isotope": "17O", "quadrupole_coupling_size_MHz": 5.28, "highest_NQR_line_MHz": 1.58}, "O5": {"Vzz_1e21_V_per_m2": 5.1, "asymmetry": 0.47, "isotope": "17O", "quadrupole_coupling_size_MHz": 3.15, "highest_NQR_line_MHz": 0.91}, "O6": {"Vzz_1e21_V_per_m2": 6.56, "asymmetry": 0.14, "isotope": "17O", "quadrupole_coupling_size_MHz": 4.06, "highest_NQR_line_MHz": 1.21}, "O7": {"Vzz_1e21_V_per_m2": 6.8, "asymmetry": 0.12, "isotope": "17O", "quadrupole_coupling_size_MHz": 4.21, "highest_NQR_line_MHz": 1.26}, "O8": {"Vzz_1e21_V_per_m2": 5.01, "asymmetry": 0.63, "isotope": "17O", "quadrupole_coupling_size_MHz": 3.1, "highest_NQR_line_MHz": 0.872}, "O9": {"Vzz_1e21_V_per_m2": 8.46, "asymmetry": 0.17, "isotope": "17O", "quadrupole_coupling_size_MHz": 5.24, "highest_NQR_line_MHz": 1.56}, "O10": {"Vzz_1e21_V_per_m2": 8.12, "asymmetry": 0.32, "isotope": "17O", "quadrupole_coupling_size_MHz": 5.03, "highest_NQR_line_MHz": 1.48}, "O11": {"Vzz_1e21_V_per_m2": 5.39, "asymmetry": 0.74, "isotope": "17O", "quadrupole_coupling_size_MHz": 3.34, "highest_NQR_line_MHz": 0.921}, "O12": {"Vzz_1e21_V_per_m2": 5.33, "asymmetry": 0.15, "isotope": "17O", "quadrupole_coupling_size_MHz": 3.3, "highest_NQR_line_MHz": 0.985}}}, "structure": {"cell": {"a": 5.29, "b": 6.563, "c": 6.64, "alpha": 84.57, "beta": 77.97, "gamma": 77.97}, "sites": [["Na", "1a", 0, 0, 0], ["Ca", "1a", 0.5083, 0.6037, 0.4039], ["Fe", "1a", 0.0055, 0.3942, 0.6105], ["Fe", "1a", 0.4985, 0.201, 0.8029], ["Si", "1a", 0.0196, 0.4977, 0.082], ["Si", "1a", 0.4925, 0.1039, 0.319], ["Si", "1a", 0.5122, 0.6819, 0.9019], ["Si", "1a", 0.9841, 0.9232, 0.5038], ["O", "1a", 0.0701, 0.6896, 0.5907], ["O", "1a", 0.1215, 0.3299, 0.906], ["O", "1a", 0.248, 0.6396, 0.0738], ["O", "1a", 0.2589, 0.9656, 0.3432], ["O", "1a", 0.413, 0.2689, 0.4981], ["O", "1a", 0.4399, 0.9153, 0.8074], ["O", "1a", 0.5651, 0.1924, 0.0861], ["O", "1a", 0.5905, 0.5021, 0.7374], ["O", "1a", 0.7474, 0.6625, 0.0357], ["O", "1a", 0.7561, 0.93, 0.3641], ["O", "1a", 0.8844, 0.1027, 0.6693], ["O", "1a", 0.9299, 0.4105, 0.3112]], "relaxed_in": "r²SCAN+U (U = 2.5 eV on Fe)", "starting_structure": "a calculated one from the Materials Project"}, "ground_state": {"method": "r²SCAN+U", "program": "dft", "energy_above_hull_meV_per_atom": 1, "magnetic_order": "antiferromagnetic"}, "notes_on_the_results": {"notes": ["The remaining notes are on the crystal's structure and ground state.", "The crystal's relaxation began in space group C2 with 20 atoms in the primitive cell, and didn't keep that symmetry.", "The pattern of the opposed spins is in doubt, since the order that was lowest in rougher runs seems to lack a change of structure by which the ground state gained.", "The electrons with a U may settle in several states, and this is the lowest that a search found in this cell."]}, "run_times": {"this_property": ["r²SCAN+U single point with electric field gradients (40 atoms, 120 k-points, spin-polarised): 2.1 min on 16 vCPUs (Intel Xeon)."]}}